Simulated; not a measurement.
{"formula": "CuZn2InS4", "space_group": "I-42m", "property": "point defect", "of": {"defect": "Al on Zn's site"}, "method": {"name": "HSE06 supercell at one k-point, with the atoms held where r²SCAN left them after a search in PBEsol, and corrected for its size", "program": "VASP 6.6.1, with our DFT code for the band gap and the permittivities, and pydefect 0.10.1 for the correction"}, "notes": ["Charges from +1 to −1 were calculated, in a supercell of 48 atoms whose images lie 10.2 Å apart. There, at one mean-value k-point, away from Γ, VASP relaxed ten defect structures with PBEsol, and then, with r²SCAN, the best at each charge that the defect held. A relaxation stops, often at its first step in the second functional, once it is predicted to gain under 4 meV more in the first or 8 meV in the second, and that gain is counted. One that runs out of steps may have up to 50 meV left. The size correction (after Kumagai and Oba) uses a static permittivity of 9.5 to 9.8 by axis.", "Only the nearest neighbours are listed, so longer bonds may be left out.", "A shallow level's depth isn't the hybrid's own, since the model takes its mass and permittivity from the study in r²SCAN.", "The remaining notes are on the crystal's structure and ground state.", "r²SCAN puts Cu's and Ag's filled d levels too high, so such a compound's gap is typically 0.6 to 1.1 eV too narrow, and can close."], "values": {"host_band_gap_eV": 2.04, "stable_charges": [1, 0], "transition_levels": [{"charges": "+1/0", "above_valence_band_eV": 2.01, "below_conduction_band_eV": 0.03, "kind": "shallow donor"}]}, "structure": {"cell": {"a": 5.454, "c": 10.958}, "sites": [["Cu", "2a", 0, 0, 0], ["Zn", "4d", 0, 0.5, 0.25], ["In", "2b", 0, 0, 0.5], ["S", "8i", 0.2362, 0.2362, 0.1286]], "relaxed_in": "r²SCAN", "starting_structure": "a calculated one from the Materials Project"}, "ground_state": {"method": "r²SCAN", "program": "our DFT code", "energy_above_hull_meV_per_atom": 5, "magnetic_order": "none"}, "notes_on_the_results": {"notes": ["VASP then ran HSE06 on two of the defect's structures and on the perfect cell, with the atoms held. Those are the states that were stable in r²SCAN or might become so, and the hybrid hasn't tested any other charge. The valence-band top is the perfect cell's highest level, moved by r²SCAN's step from its k-point to the true top, and the gap of 2.0 eV is HSE06's by our DFT code.", "As the Fermi level rises through the gap, the defect's charge goes from +1 to 0. (+1/0) is shallow: no deeper state of its electron was found, and a hydrogen-like model with a calculated band mass of 0.18 free-electron masses binds it by roughly 0.027 eV. No negative state was found to be stable in the gap.", "Counting from the valence-band top, the study from r²SCAN's energies, in the same gap, has (+1/0) shallow, about 0.027 eV from the conduction-band bottom by a hydrogen-like model.", "At a charge of +1, it has 4 S at 2.28 Å, where Zn had 4 S at 2.34 Å."], "on_the_method": {"known_error": "Twenty donors' levels were 0.13 eV from measured ones on average, but the eight deeper than 0.1 eV were 0.3 off and the worst 1.2."}}, "run_times": {"this_property": ["Our DFT code, r²SCAN single point (8 atoms, 75 k-points): 5 s on 4 vCPUs (Intel Xeon 6975P-C).", "Our DFT code, HSE06 single point (8 atoms, 5×5×5 k-mesh): 33 s on 16 vCPUs (AMD EPYC).", "Our DFT code, r²SCAN single point with band energies (8 atoms, 147 k-points, bands at 4 k-points): 5 s on 4 vCPUs (Intel Xeon 6975P-C).", "Our DFT code, r²SCAN DFPT Γ-point phonons, permittivity and Born charges with their ground state (8 atoms, 147 k-points, further k-points of its own for the field's response): 79 s on 4 vCPUs (Intel Xeon 6975P-C).", "pydefect, finite-size charge corrections, 13 runs: 2 s each on 4 vCPUs, summing to 26 s.", "Its runs, timed or not, include those on the perfect crystal, and the semilocal search for the defect's structures."]}}